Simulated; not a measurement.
{"formula": "Na2Sn5Br12", "space_group": "C2/m", "property": "electric field gradients and quadrupole couplings", "method": {"name": "r²SCAN+rVV10", "program": "dft", "known_error": "In our tests on 74 crystals, 83 quadrupole couplings of various elements lay typically 10% from the measured ones, and within 25% four times in five, though small ones can be far off."}, "notes": ["The gradients are for atoms at rest. Vzz is the tensor's principal value of largest size. A coupling is the size of eQVzz/h, for the isotope's tabulated quadrupole moment Q (Stone, IAEA, INDC(NDS)-0833, 2021). A site's number counts its element's sites in the structure's order.", "Spin–orbit coupling is left out, which can move the gradients at and beside Sn. In our tests it moved some heavy elements' by next to nothing, and Bi's in Bi₂Se₃ by over half.", "The remaining notes are on the crystal's structure and ground state.", "The gap of a halide in r²SCAN+rVV10 is typically 25 to 35% too narrow, by our tests."], "caution": "Some of these results are doubtful; see the notes after them.", "values": {"sites": {"Na": {"Vzz_1e21_V_per_m2": -0.61, "asymmetry": 0.25, "isotope": "23Na", "quadrupole_coupling_size_MHz": 1.54, "highest_NQR_line_MHz": 0.776}, "Sn1": {"Vzz_1e21_V_per_m2": 11.2, "asymmetry": 0.24}, "Sn2": {"Vzz_1e21_V_per_m2": -5.05, "asymmetry": 0.81}, "Sn3": {"Vzz_1e21_V_per_m2": -5.58, "asymmetry": 0.55}, "Br1": {"Vzz_1e21_V_per_m2": 20.6, "asymmetry": 0.75, "Vzz_axis": "towards a neighbouring Sn", "isotope": "79Br", "quadrupole_coupling_size_MHz": 154, "highest_NQR_line_MHz": 83.9}, "Br2": {"Vzz_1e21_V_per_m2": 25.5, "asymmetry": 0.03, "Vzz_axis": "towards a neighbouring Sn", "isotope": "79Br", "quadrupole_coupling_size_MHz": 190, "highest_NQR_line_MHz": 95.0}, "Br3": {"Vzz_1e21_V_per_m2": 30.1, "asymmetry": 0.17, "Vzz_axis": "at 13° to its shortest bond (to Sn)", "isotope": "79Br", "quadrupole_coupling_size_MHz": 225, "highest_NQR_line_MHz": 113}, "Br4": {"Vzz_1e21_V_per_m2": 17.5, "asymmetry": 0.67, "Vzz_axis": "towards a neighbouring Sn", "isotope": "79Br", "quadrupole_coupling_size_MHz": 131, "highest_NQR_line_MHz": 70.1}}}, "structure": {"cell": {"a": 15.452, "b": 8.46, "c": 10.347, "beta": 109.48}, "sites": [["Na", "4g", 0, 0.2459, 0], ["Sn", "2c", 0, 0, 0.5], ["Sn", "4i", 0.2473, 0, 0.0033], ["Sn", "4i", 0.3378, 0, 0.6359], ["Br", "4i", 0.0656, 0, 0.8223], ["Br", "4i", 0.4834, 0, 0.1884], ["Br", "8j", 0.128, 0.2531, 0.5111], ["Br", "8j", 0.1906, 0.2302, 0.1537]], "relaxed_in": "r²SCAN+rVV10", "starting_structure": "a calculated one from the Alexandria database"}, "ground_state": {"method": "r²SCAN+rVV10", "program": "dft", "energy_above_hull_meV_per_atom": 68, "magnetic_order": "none"}, "notes_on_the_results": {"notes": ["By Löwdin's projections, Br1's p orbital along the axis of Vzz holds 1.66 electrons, and the two across it 1.89 each on average; Br2's p orbital along the axis of Vzz holds 1.64 electrons, and the two across it 1.92 each on average; Br3's p orbital along the axis of Vzz holds 1.58 electrons, and the two across it 1.90 each on average. These counts move charge from anions to cations, so they compare only between sites with like neighbours, and to about 0.03 electron. In our tests such counts followed large changes of a gradient, but not always those of about 10%.", "Where the asymmetry is near 1, Vzz's sign and axis say little."]}, "run_times": {"this_property": ["r²SCAN+rVV10 single point with electric field gradients (19 atoms, 72 k-points): 19 s on 16 vCPUs (Intel Xeon).", "r²SCAN+rVV10 single point (19 atoms, 72 k-points): 32 s on 16 vCPUs (Intel Xeon).", "Together these used 14 vCPU-minutes."]}}